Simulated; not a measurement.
{"series": "P in place of Ge at the dislocations of Ge", "what_changes": "the dislocation", "about": "These values are gathered from the members' own records, and the series may have further members that aren't given here. A pair of members is compared in the methods that have both. The methods disagree on it if two put it in opposite orders, each by more than any stated margin, and it's otherwise too close to tell if one is within that margin. Signs are counted likewise. A percentage is null where the mean size is within the margin. Agreement between methods doesn't show that they're right.", "quantities": [{"quantity": "the binding energy at the best place found, with the Fermi level at mid-gap unless a note says otherwise, in eV (positive for attraction)", "methods_and_checks": ["Plane-wave PAW DFT, on periodic arrays of dislocations 1 to 4 nm apart. r²SCAN relaxed the structures, and the other methods are single points. This kind of calculation missed its small check against measurements. In Si, r²SCAN binds neutral O 44% and neutral B 90% more strongly than measured, and neutral Au 53% more weakly, though measurements average over sites. A weaker check of sites, mostly against images of nitride alloys, passed with 9 of 10: in eight cases in GaN, AlN and diamond (four from one experiment) r²SCAN puts the solute on the observed side of the core, as its size alone would, and in GaN it picks the dislocation that gathers more Al, but not the one that gathers more Mg. Binding energies in other hosts, and the charge levels, are unchecked."], "members": [{"member": "30° Shockley partial", "note": "Its charge is +1 at the core and +1 in the perfect crystal. Its record lists doubts.", "r²SCAN": 0.28, "HSE06": 0.3, "dielectric-dependent r²SCAN hybrid": 0.29}, {"member": "90° Shockley partial (double period)", "note": "Its charge is +1 at the core and +1 in the perfect crystal. Its record lists doubts.", "r²SCAN": 0.38, "HSE06": 0.39, "dielectric-dependent r²SCAN hybrid": 0.38}, {"member": "90° Shockley partial (single period)", "note": "Its charge is −1 at the core and +1 in the perfect crystal. Its record lists doubts.", "r²SCAN": 0.48, "HSE06": 0.44, "dielectric-dependent r²SCAN hybrid": 0.46}, {"member": "Lomer edge dislocation", "note": "Its charge is +1 at the core and +1 in the perfect crystal. Its Fermi level is 12% of the way up the gap. In r²SCAN the clean cell would itself take up charge at that Fermi level, so the neutral line isn't the true reference there. Its record lists other doubts.", "r²SCAN": 0.76, "HSE06": 0.8, "dielectric-dependent r²SCAN hybrid": 0.77}, {"member": "perfect screw dislocation (glide set)", "note": "Its charge is +1 at the core and +1 in the perfect crystal. Its Fermi level is 48% of the way up the gap. In r²SCAN the clean cell would itself take up charge at that Fermi level, so the neutral line isn't the true reference there. Its record lists other doubts.", "r²SCAN": 0.19, "HSE06": 0.19, "dielectric-dependent r²SCAN hybrid": 0.2}], "agreement": {"margin": 0.03, "all methods": {"on_each_member's_sign": {"agree": 5, "disagree": 0}, "on_each_pair's_order": {"agree": 10, "disagree": 0}}, "HSE06 against r²SCAN": {"on_each_member's_sign": {"agree": 5, "disagree": 0}, "on_each_pair's_order": {"agree": 10, "disagree": 0}, "mean_difference": 0.006, "mean_absolute_difference_as_percent_of_the_mean_size": 5.3, "mean_absolute_difference_in_changes_between_members_as_percent_of_their_mean_size": 13.4}, "dielectric-dependent r²SCAN hybrid against r²SCAN": {"on_each_member's_sign": {"agree": 5, "disagree": 0}, "on_each_pair's_order": {"agree": 10, "disagree": 0}, "mean_difference": 0.002, "mean_absolute_difference_as_percent_of_the_mean_size": 2.4, "mean_absolute_difference_in_changes_between_members_as_percent_of_their_mean_size": 5.2}}}]}